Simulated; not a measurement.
{"material": "W on InGaAs₂(110)", "family": "semiconductors under one contact", "design": {"semiconductor": "InGaAs2", "face": "(110)", "contact": "W"}, "name": "W on InGaAs₂(110)", "semiconductor": "InGaAs2", "semiconductor_face": "(110)", "contact": "W", "contact_structure": "bcc", "contact_space_group": "Im-3m", "spin": "none, so any magnetic order is left out", "terminating_element": null, "segregated_element": null, "method": "Periodic cells of alternating semiconductor and contact, each with two interfaces and its own orientation of the contact, which takes the strain. The learned potential PET-MAD chose each cell's endings and arrangement. Our DFT code then relaxed all but the semiconductor's middle in r²SCAN (PAW, 480 eV). A barrier joins r²SCAN's Fermi level to the bulk's HSE06 band edges through the electrostatic potential in that middle, with spin–orbit coupling in the valence edge. It and the interface energy are means of the cell's two interfaces. The interface energy is against the bulk semiconductor and the strained contact, whose strain energy is the learned potential's, at the chemical potentials given, which are in the middle of any range that is left free, and against the pure element for any added atoms. That with no reservoir has each cell at the potentials that favour it least, of those that the two crystals allow with the difference between the two mixed elements held as given. A relaxation has settled once its forces are under 0.12 eV/Å and the next step promises under 0.03 eV, or once they are under 0.35 eV/Å and two steps have gained under 0.03 eV.", "check_against_measurements": {"summary": "The calculated electron barriers were compared with 84 published values, for cleanly laid metals and a few silicides on 16 semiconductors, and their difference between two semiconductors under one contact was 0.42 eV off (root mean square), or 0.38 eV without two partly finished cases. Diamond, SiC, GaN and ZnO were then set aside, as their barriers had been 0.6 to 1.2 eV off in separate checks of changing the contact, and on the other eleven it was 0.30 eV off, against 0.58 eV for predicting none, with barriers that were 0.16 eV too low on average, and nearly 0.4 eV on ZnS, ZnTe and CdTe. The difference between two contacts on one III–V crystal was worse than predicting none, and so was that between two nitrides or other such compounds on Si or Ge. On Ge, counting a later comparison, six of the seven contacts that were calculated under 0.35 eV measure 0.49 to 0.60. The ordered alloys, InAs, GaSb, AlSb, AlP, BP, BAs, BeTe, CdSe, the polar faces of CdS, compound contacts on any of these but Si and Ge, hole barriers, interface energies and the effect of changing the face are unchecked.", "properties": {"electron barrier": {"bar": "missed, with an error in a change of 0.42 eV, against a bar of 0.40 and 1.50 for predicting no change, once two partly finished cases are counted", "least_change_taken_as_resolved": "0.45 eV"}}, "failed": {"a barrier's change between two contacts on one III–V crystal": "an error in a change of 0.22 eV, against a bar of 0.40 and 0.17 for predicting no change", "a barrier's change between two nitrides or other such compounds on Si or Ge": "an error in a change of 0.36 eV, against a bar of 0.40 and 0.26 for predicting no change"}}, "notes": ["arsenic's chemical potential is against its layers as r²SCAN relaxed them, which lie much further apart than in grey arsenic", "every interface is clean and at 0 K; the search lets the outer 3 to 4 Å of each crystal mix, which for a reactive metal can take up most or all of the contact, as that may be only 11 Å thick", "the search is short and can miss the lowest arrangement, and the barriers have no image lowering or band bending", "the k-mesh is shifted to leave out the zone's centre, so states at a band's very edge aren't sampled; a negative barrier means that the Fermi level lies in the band, and its size is rough", "VASP supplied the band edges' small steps from the k-mesh to the true extrema, and the spin–orbit shift", "the two mixed elements' chemical potentials differ as the energies of formation of InAs and GaAs do, or as nearly as the contact allows", "InGaAs₂ is an ordered crystal, which stands for the alloy with equal parts"], "caution": "Some of these results are doubtful; see the notes after them.", "electron_barrier_eV": -0.21, "hole_barrier_eV": 0.72, "hse06_band_gap_eV": 0.52, "interface_energy_J_per_m2": 1.91, "interface_energy_with_no_reservoir_J_per_m2": 2.01, "values_are": "means over the cells", "cells_without_a_result": 0, "barrier_standard_error_eV": 0.1, "barrier_standard_error_is": "from these cells' scatter", "chemical_potentials_against_the_elements_eV": {"In": -0.36, "Ga": -0.49, "As": -0.36, "W": 0.0}, "cells": [{"contact_face": "(211)", "contact_strains_percent": [3.0, -2.9], "area_angstrom2": 98.4, "formula": "As55Ga24In28W81", "electron_barrier_eV": 0.0, "hole_barrier_eV": 0.52, "interface_energy_J_per_m2": 2.13, "rough_electron_barriers_at_the_semiconductors_upper_and_lower_faces_from_the_field_in_its_middle_eV": [0.07, -0.07], "k_mesh": [4, 2, 1], "largest_force_eV_per_angstrom": 0.106, "relaxation_settled": true, "thickest_mixed_layer_angstrom": 0.1, "contact_atoms": 81, "contact_atoms_over_3.6_angstrom_from_the_semiconductors": 50, "structure_from_the_learned_potential": {"lattice_angstrom": [[4.154, 5.92, 0.0], [-12.462, 5.92, 0.0], [5.801, -2.988, 40.967]], "species": ["W", "W", "W", "W", "W", "W", "W", "W", "W", "W", "W", "W", "W", "W", "W", "W", "W", "W", "W", "W", "W", "W", "W", "W", "As", "W", "In", "In", "As", "As", "As", "In", "As", "In", "Ga", "As", "As", "As", "Ga", "Ga", "Ga", "As", "As", "As", "In", "As", "As", "In", "In", "In", "Ga", "Ga", "Ga", "Ga", "As", "As", "As", "As", "As", "In", "As", "In", "As", "In", "As", "In", "Ga", "As", "Ga", "As", "Ga", "As", "Ga", "As", "As", "In", "As", "In", "As", "In", "As", "In", "Ga", "As", "Ga", "As", "Ga", "As", "Ga", "As", "As", "In", "As", "In", "As", "In", "As", "In", "Ga", "As", "Ga", "As", "Ga", "As", "Ga", "As", "As", "As", "As", "As", "In", "In", "In", "In", "Ga", "Ga", "Ga", "Ga", "As", "As", "As", "As", "In", "As", "In", "As", "In", "In", "As", "As", "As", "As", "W", "W", "W", "W", "W", "W", "W", "W", "W", "W", "W", "W", "W", "W", "W", "W", "W", "W", "W", "W", "W", "W", "W", "W", "W", "W", "W", "W", "W", "W", "W", "W", "W", "W", "W", "W", "W", "W", "W", "W", "W", "W", "W", "W", "W", "W", "W", "W", "W", "W", "W", "W", "W", "W", "W", "W"], "cartesian_positions_angstrom": [[-3.519, 2.19, -18.192], [-9.769, 5.153, -18.166], [1.686, 3.666, -18.181], [-0.918, 2.936, -18.184], [-1.966, 7.384, -18.161], [-4.588, 6.629, -18.135], [-8.195, 10.316, -18.15], [-7.169, 5.89, -18.111], [0.272, 5.619, -16.967], [2.886, 6.379, -16.934], [-3.354, 9.353, -16.829], [-11.162, 7.143, -16.849], [-2.307, 4.909, -16.843], [-5.973, 8.586, -16.776], [-4.924, 4.169, -16.739], [-8.562, 7.869, -16.747], [-3.672, 6.899, -15.662], [-1.094, 7.536, -15.684], [-2.619, 2.399, -15.689], [-8.947, 5.352, -15.625], [-7.368, 10.67, -15.594], [-0.067, 3.151, -15.623], [2.487, 4.021, -15.579], [-6.351, 6.091, -15.529], [0.82, 5.868, -14.461], [-0.807, 0.768, -14.365], [-10.344, 7.497, -14.121], [-5.96, 8.769, -13.909], [-4.171, 3.274, -13.944], [-4.546, 5.646, -13.677], [-7.761, 4.935, -13.452], [-2.642, 8.402, -13.438], [-8.552, 10.185, -13.373], [-1.298, 3.498, -13.085], [-0.19, 5.68, -11.59], [-2.074, 1.181, -11.7], [-10.406, 7.149, -11.494], [-6.232, 7.632, -11.417], [-8.332, 11.696, -11.338], [-8.182, 6.081, -11.295], [-4.306, 6.114, -11.203], [-2.122, 7.207, -11.229], [0.005, 4.533, -9.382], [-4.153, 4.502, -9.37], [-2.038, 2.885, -9.528], [-8.218, 4.647, -9.29], [-8.366, 10.443, -9.25], [-10.42, 8.829, -9.417], [-6.186, 9.057, -9.258], [-2.073, 8.882, -9.244], [0.01, 5.888, -7.277], [-4.138, 5.89, -7.276], [-8.35, 11.872, -7.232], [-8.284, 5.975, -7.221], [-2.106, 1.391, -7.334], [-10.398, 7.282, -7.292], [-6.187, 7.31, -7.29], [-2.068, 7.242, -7.231], [-8.308, 4.557, -5.193], [-6.231, 8.88, -5.193], [-4.154, 4.557, -5.193], [-6.231, 2.96, -5.193], [-8.308, 10.478, -5.193], [-10.385, 8.88, -5.193], [0.0, 4.557, -5.193], [-2.077, 2.96, -5.193], [-8.308, 5.92, -3.116], [-6.231, 7.283, -3.116], [-4.154, 5.92, -3.116], [-2.077, 7.283, -3.116], [-12.462, 5.92, -3.116], [-10.385, 7.283, -3.116], [0.0, 5.92, -3.116], [-2.077, 1.363, -3.116], [-8.308, 4.557, -1.038], [-6.231, 8.88, -1.038], [-4.154, 4.557, -1.038], [-6.231, 2.96, -1.038], [-8.308, 10.478, -1.038], [-10.385, 8.88, -1.038], [0.0, 4.557, -1.038], [-2.077, 2.96, -1.038], [-8.308, 5.92, 1.038], [-6.231, 7.283, 1.038], [-4.154, 5.92, 1.038], [-2.077, 7.283, 1.038], [-12.462, 5.92, 1.038], [-10.385, 7.283, 1.038], [0.0, 5.92, 1.038], [-2.077, 1.363, 1.038], [-8.308, 4.557, 3.116], [-6.231, 8.88, 3.116], [-4.154, 4.557, 3.116], [-2.077, 8.88, 3.116], [-8.308, 10.478, 3.116], [-10.385, 8.88, 3.116], [0.0, 4.557, 3.116], [-2.077, 2.96, 3.116], [-8.308, 5.92, 5.193], [-6.231, 7.283, 5.193], [-4.154, 5.92, 5.193], [-2.077, 7.283, 5.193], [-12.462, 5.92, 5.193], [-10.385, 7.283, 5.193], [0.0, 5.92, 5.193], [-2.077, 1.363, 5.193], [-8.307, 4.483, 7.149], [-8.291, 10.397, 7.21], [0.014, 4.583, 7.28], [-4.197, 4.535, 7.283], [-10.411, 8.871, 7.276], [-2.088, 3.001, 7.292], [-2.084, 8.788, 7.365], [-6.186, 8.749, 7.382], [4.119, 6.221, 8.853], [-8.123, 5.833, 9.145], [0.007, 6.012, 9.291], [-4.326, 5.953, 9.307], [-10.326, 7.187, 9.325], [-2.049, 1.533, 9.522], [-2.151, 7.244, 9.57], [-6.282, 7.416, 9.636], [-3.82, 10.03, 11.176], [-4.717, 4.328, 11.473], [1.184, 2.339, 11.531], [0.267, 4.906, 11.543], [-0.966, 7.687, 12.113], [-1.909, 2.637, 12.181], [-7.595, 6.51, 12.599], [-6.32, 10.815, 12.587], [-9.341, 9.977, 12.737], [-3.847, 6.997, 12.715], [1.58, 6.014, 13.702], [-6.24, 4.103, 13.717], [-1.015, 5.282, 13.744], [-3.607, 4.67, 13.762], [-4.617, 9.167, 13.837], [0.057, 0.884, 13.833], [-9.778, 7.516, 13.866], [-7.202, 8.596, 13.874], [-2.374, 7.391, 14.941], [0.179, 8.08, 14.952], [1.24, 3.628, 14.995], [-1.34, 2.872, 14.997], [-5.007, 6.664, 15.037], [-7.574, 5.9, 15.108], [-6.027, 11.077, 15.167], [-8.655, 10.345, 15.188], [-5.336, 4.15, 16.292], [-0.169, 5.62, 16.292], [-11.597, 7.11, 16.36], [-3.768, 9.336, 16.349], [-8.983, 7.855, 16.382], [2.413, 6.365, 16.344], [-6.381, 8.602, 16.382], [-2.748, 4.887, 16.327], [-7.769, 10.574, 17.699], [2.067, 3.898, 17.634], [-9.312, 5.394, 17.683], [-1.527, 7.595, 17.586], [-0.512, 3.156, 17.608], [-4.113, 6.86, 17.594], [-3.105, 2.41, 17.585], [-6.707, 6.124, 17.648], [-8.121, 8.098, 18.954], [-10.728, 7.364, 18.955], [-5.503, 8.829, 18.942], [-1.886, 5.124, 18.911], [3.287, 6.621, 18.944], [-4.47, 4.378, 18.909], [0.696, 5.868, 18.922], [-2.901, 9.562, 18.917], [-8.448, 5.627, 20.223], [-6.906, 10.818, 20.238], [-5.84, 6.353, 20.21], [-2.226, 2.664, 20.234], [-9.514, 10.074, 20.24], [-0.661, 7.834, 20.216], [0.359, 3.41, 20.246], [-3.245, 7.089, 20.209], [-4.642, 9.065, 21.484], [-7.259, 8.329, 21.493], [-6.194, 3.892, 21.516], [1.571, 6.119, 21.561], [-9.858, 7.6, 21.559], [-1.021, 5.366, 21.56], [0.019, 0.947, 21.572], [-3.597, 4.628, 21.542]]}, "structure_relaxed_in_r2scan": {"lattice_angstrom": [[4.154, 5.92, 0.0], [-12.462, 5.92, 0.0], [5.829, -3.011, 40.947]], "species": ["W", "W", "W", "W", "W", "W", "W", "W", "W", "W", "W", "W", "W", "W", "W", "W", "W", "W", "W", "W", "W", "W", "W", "W", "As", "W", "In", "In", "As", "As", "As", "In", "As", "In", "Ga", "As", "As", "As", "Ga", "Ga", "Ga", "As", "As", "As", "In", "As", "As", "In", "In", "In", "Ga", "Ga", "Ga", "Ga", "As", "As", "As", "As", "As", "In", "As", "In", "As", "In", "As", "In", "Ga", "As", "Ga", "As", "Ga", "As", "Ga", "As", "As", "In", "As", "In", "As", "In", "As", "In", "Ga", "As", "Ga", "As", "Ga", "As", "Ga", "As", "As", "In", "As", "In", "As", "In", "As", "In", "Ga", "As", "Ga", "As", "Ga", "As", "Ga", "As", "As", "As", "As", "As", "In", "In", "In", "In", "Ga", "Ga", "Ga", "Ga", "As", "As", "As", "As", "In", "As", "In", "As", "In", "In", "As", "As", "As", "As", "W", "W", "W", "W", "W", "W", "W", "W", "W", "W", "W", "W", "W", "W", "W", "W", "W", "W", "W", "W", "W", "W", "W", "W", "W", "W", "W", "W", "W", "W", "W", "W", "W", "W", "W", "W", "W", "W", "W", "W", "W", "W", "W", "W", "W", "W", "W", "W", "W", "W", "W", "W", "W", "W", "W", "W"], "cartesian_positions_angstrom": [[-3.52, 2.188, -18.2], [-9.759, 5.156, -18.16], [1.686, 3.669, -18.182], [-0.925, 2.939, -18.194], [-1.969, 7.379, -18.162], [-4.586, 6.631, -18.136], [-8.197, 10.324, -18.15], [-7.174, 5.899, -18.127], [0.273, 5.613, -16.974], [2.882, 6.364, -16.918], [-3.353, 9.328, -16.822], [-11.167, 7.138, -16.829], [-2.3, 4.915, -16.831], [-5.959, 8.579, -16.796], [-4.931, 4.158, -16.78], [-8.553, 7.859, -16.742], [-3.665, 6.882, -15.64], [-1.099, 7.516, -15.698], [-2.628, 2.378, -15.72], [-8.911, 5.355, -15.627], [-7.326, 10.643, -15.602], [-0.043, 3.15, -15.615], [2.498, 4.002, -15.583], [-6.322, 6.083, -15.557], [0.802, 5.874, -14.453], [-0.779, 0.782, -14.387], [-10.35, 7.512, -14.1], [-5.833, 8.835, -13.918], [-4.216, 3.339, -14.074], [-4.547, 5.689, -13.63], [-7.71, 4.871, -13.44], [-2.595, 8.321, -13.413], [-8.559, 10.167, -13.387], [-1.238, 3.463, -13.064], [-0.26, 5.623, -11.565], [-2.12, 1.178, -11.675], [-10.394, 7.135, -11.5], [-6.262, 7.672, -11.447], [-8.342, 11.726, -11.371], [-8.184, 6.059, -11.327], [-4.347, 6.152, -11.166], [-2.138, 7.188, -11.163], [-0.009, 4.507, -9.343], [-4.157, 4.51, -9.348], [-2.059, 2.861, -9.514], [-8.232, 4.652, -9.289], [-8.383, 10.461, -9.266], [-10.417, 8.817, -9.431], [-6.206, 9.062, -9.267], [-2.084, 8.9, -9.219], [0.001, 5.885, -7.273], [-4.149, 5.897, -7.271], [-8.354, 11.866, -7.241], [-8.29, 5.973, -7.226], [-2.116, 1.387, -7.314], [-10.403, 7.283, -7.293], [-6.196, 7.318, -7.293], [-2.072, 7.242, -7.223], [-8.308, 4.557, -5.193], [-6.231, 8.88, -5.193], [-4.154, 4.557, -5.193], [-6.231, 2.96, -5.193], [-8.308, 10.478, -5.193], [-10.385, 8.88, -5.193], [0.0, 4.557, -5.193], [-2.077, 2.96, -5.193], [-8.308, 5.92, -3.116], [-6.231, 7.283, -3.116], [-4.154, 5.92, -3.116], [-2.077, 7.283, -3.116], [-12.462, 5.92, -3.116], [-10.385, 7.283, -3.116], [0.0, 5.92, -3.116], [-2.077, 1.363, -3.116], [-8.308, 4.557, -1.038], [-6.231, 8.88, -1.038], [-4.154, 4.557, -1.038], [-6.231, 2.96, -1.038], [-8.308, 10.478, -1.038], [-10.385, 8.88, -1.038], [0.0, 4.557, -1.038], [-2.077, 2.96, -1.038], [-8.308, 5.92, 1.038], [-6.231, 7.283, 1.038], [-4.154, 5.92, 1.038], [-2.077, 7.283, 1.038], [-12.462, 5.92, 1.038], [-10.385, 7.283, 1.038], [0.0, 5.92, 1.038], [-2.077, 1.363, 1.038], [-8.308, 4.557, 3.116], [-6.231, 8.88, 3.116], [-4.154, 4.557, 3.116], [-2.077, 8.88, 3.116], [-8.308, 10.478, 3.116], [-10.385, 8.88, 3.116], [0.0, 4.557, 3.116], [-2.077, 2.96, 3.116], [-8.308, 5.92, 5.193], [-6.231, 7.283, 5.193], [-4.154, 5.92, 5.193], [-2.077, 7.283, 5.193], [-12.462, 5.92, 5.193], [-10.385, 7.283, 5.193], [0.0, 5.92, 5.193], [-2.077, 1.363, 5.193], [-8.316, 4.509, 7.156], [-8.301, 10.391, 7.202], [0.008, 4.599, 7.288], [-4.208, 4.546, 7.28], [-10.429, 8.867, 7.295], [-2.093, 3.008, 7.293], [-2.1, 8.803, 7.361], [-6.182, 8.762, 7.381], [4.106, 6.234, 8.85], [-8.123, 5.855, 9.193], [0.014, 6.07, 9.294], [-4.344, 5.954, 9.33], [-10.345, 7.2, 9.355], [-2.057, 1.566, 9.517], [-2.174, 7.255, 9.558], [-6.268, 7.461, 9.64], [-3.685, 9.95, 11.14], [-4.708, 4.248, 11.444], [1.122, 2.378, 11.548], [0.303, 5.031, 11.588], [-1.007, 7.65, 12.146], [-1.945, 2.653, 12.182], [-7.642, 6.522, 12.531], [-6.283, 10.838, 12.574], [-9.281, 9.988, 12.68], [-3.856, 6.973, 12.665], [1.612, 6.048, 13.727], [-6.256, 4.075, 13.724], [-1.039, 5.268, 13.772], [-3.612, 4.66, 13.768], [-4.627, 9.149, 13.82], [0.047, 0.944, 13.817], [-9.781, 7.56, 13.879], [-7.21, 8.535, 13.879], [-2.37, 7.363, 14.927], [0.197, 8.077, 14.925], [1.242, 3.644, 15.002], [-1.344, 2.884, 14.991], [-5.0, 6.637, 15.019], [-7.567, 5.895, 15.076], [-6.032, 11.082, 15.139], [-8.633, 10.365, 15.137], [-5.341, 4.125, 16.293], [-0.167, 5.617, 16.299], [-11.6, 7.105, 16.363], [-3.792, 9.322, 16.328], [-8.991, 7.844, 16.369], [2.421, 6.366, 16.347], [-6.395, 8.588, 16.369], [-2.758, 4.87, 16.325], [-7.759, 10.557, 17.67], [2.084, 3.89, 17.615], [-9.304, 5.381, 17.661], [-1.524, 7.586, 17.566], [-0.497, 3.148, 17.6], [-4.109, 6.843, 17.573], [-3.099, 2.402, 17.582], [-6.705, 6.101, 17.616], [-8.115, 8.081, 18.941], [-10.715, 7.348, 18.942], [-5.501, 8.81, 18.925], [-1.884, 5.109, 18.905], [3.291, 6.609, 18.936], [-4.469, 4.362, 18.906], [0.702, 5.855, 18.924], [-2.899, 9.542, 18.908], [-8.43, 5.61, 20.196], [-6.89, 10.811, 20.212], [-5.823, 6.337, 20.183], [-2.208, 2.654, 20.211], [-9.495, 10.057, 20.217], [-0.644, 7.819, 20.201], [0.379, 3.399, 20.214], [-3.225, 7.074, 20.187], [-4.628, 9.043, 21.456], [-7.242, 8.31, 21.471], [-6.183, 3.871, 21.506], [1.594, 6.099, 21.541], [-9.838, 7.582, 21.54], [-1.001, 5.349, 21.548], [0.034, 0.932, 21.546], [-3.582, 4.62, 21.534]]}}, {"contact_face": "(110)", "contact_strains_percent": [6.6, -0.0], "area_angstrom2": 98.4, "formula": "As54Ga28In24W91", "electron_barrier_eV": -0.34, "hole_barrier_eV": 0.86, "interface_energy_J_per_m2": 1.76, "k_mesh": [4, 2, 1], "largest_force_eV_per_angstrom": 0.081, "relaxation_settled": true, "thickest_mixed_layer_angstrom": 0.0, "contact_atoms": 91, "contact_atoms_over_3.6_angstrom_from_the_semiconductors": 65, "structure_from_the_learned_potential": {"lattice_angstrom": [[4.154, 5.92, 0.0], [-12.462, 5.92, 0.0], [0.565, 3.344, 42.572]], "species": ["W", "W", "W", "W", "W", "W", "W", "W", "W", "W", "W", "W", "W", "W", "W", "W", "W", "W", "W", "W", "W", "W", "W", "W", "W", "W", "As", "As", "As", "As", "As", "Ga", "Ga", "Ga", "Ga", "As", "In", "As", "As", "In", "As", "In", "In", "Ga", "Ga", "Ga", "Ga", "As", "As", "As", "As", "As", "In", "As", "In", "As", "In", "As", "In", "Ga", "As", "Ga", "As", "Ga", "As", "Ga", "As", "As", "In", "As", "In", "As", "In", "As", "In", "Ga", "As", "Ga", "As", "Ga", "As", "Ga", "As", "As", "In", "As", "In", "As", "In", "As", "In", "Ga", "As", "Ga", "As", "Ga", "As", "Ga", "As", "As", "As", "As", "As", "In", "In", "In", "In", "Ga", "Ga", "Ga", "Ga", "As", "As", "As", "As", "As", "In", "As", "In", "As", "As", "In", "In", "Ga", "Ga", "Ga", "Ga", "As", "As", "As", "As", "As", "W", "W", "W", "W", "W", "W", "W", "W", "W", "W", "W", "W", "W", "W", "W", "W", "W", "W", "W", "W", "W", "W", "W", "W", "W", "W", "W", "W", "W", "W", "W", "W", "W", "W", "W", "W", "W", "W", "W", "W", "W", "W", "W", "W", "W", "W", "W", "W", "W", "W", "W", "W", "W", "W", "W", "W", "W", "W", "W", "W", "W", "W", "W", "W", "W"], "cartesian_positions_angstrom": [[-4.736, 5.326, -15.861], [-2.491, 3.017, -15.86], [-7.552, 4.881, -15.86], [-0.196, 0.76, -15.848], [-9.798, 7.189, -15.856], [-9.159, 9.895, -15.844], [-6.282, 10.335, -15.845], [1.045, 6.238, -15.831], [0.392, 3.523, -15.831], [-4.067, 8.052, -15.809], [-1.824, 5.781, -15.8], [-1.194, 8.493, -15.794], [-6.932, 7.622, -15.804], [-3.582, 4.184, -13.736], [-8.746, 6.017, -13.746], [2.142, 5.06, -13.708], [-1.316, 1.885, -13.711], [-0.756, 4.609, -13.702], [-7.404, 11.5, -13.684], [-5.111, 9.31, -13.69], [-3.042, 6.827, -13.665], [1.577, 2.394, -13.674], [-6.433, 3.735, -13.619], [-5.869, 6.429, -13.595], [-8.003, 8.836, -13.581], [-0.074, 7.337, -13.523], [-2.695, 2.789, -11.844], [-6.208, 8.152, -11.758], [-9.227, 7.533, -11.745], [0.286, 1.419, -11.712], [-1.895, 7.9, -11.723], [-7.76, 4.905, -11.654], [-4.404, 5.474, -11.602], [0.755, 5.414, -11.571], [-8.922, 10.886, -11.485], [0.13, 4.561, -9.361], [-10.494, 8.523, -9.464], [-8.207, 4.525, -9.277], [-4.225, 4.734, -9.261], [-2.106, 3.212, -9.293], [-8.474, 10.252, -9.176], [-6.216, 8.991, -9.259], [-1.986, 8.865, -9.228], [0.075, 5.908, -7.261], [-8.373, 11.803, -7.265], [-8.285, 5.93, -7.242], [-4.172, 5.998, -7.183], [-2.067, 1.426, -7.354], [-10.428, 7.17, -7.266], [-2.021, 7.225, -7.243], [-6.236, 7.314, -7.269], [-8.308, 4.557, -5.193], [-6.231, 8.88, -5.193], [-4.154, 4.557, -5.193], [-6.231, 2.96, -5.193], [-8.308, 10.478, -5.193], [-10.385, 8.88, -5.193], [0.0, 4.557, -5.193], [-2.077, 2.96, -5.193], [-8.308, 5.92, -3.116], [-6.231, 7.283, -3.116], [-4.154, 5.92, -3.116], [-2.077, 7.283, -3.116], [-12.462, 5.92, -3.116], [-10.385, 7.283, -3.116], [0.0, 5.92, -3.116], [-2.077, 1.363, -3.116], [-8.308, 4.557, -1.038], [-6.231, 8.88, -1.038], [-4.154, 4.557, -1.038], [-6.231, 2.96, -1.038], [-8.308, 10.478, -1.038], [-10.385, 8.88, -1.038], [0.0, 4.557, -1.038], [-2.077, 2.96, -1.038], [-8.308, 5.92, 1.038], [-6.231, 7.283, 1.038], [-4.154, 5.92, 1.038], [-2.077, 7.283, 1.038], [-12.462, 5.92, 1.038], [-10.385, 7.283, 1.038], [0.0, 5.92, 1.038], [-2.077, 1.363, 1.038], [-8.308, 4.557, 3.116], [-6.231, 8.88, 3.116], [-4.154, 4.557, 3.116], [-2.077, 8.88, 3.116], [-8.308, 10.478, 3.116], [-10.385, 8.88, 3.116], [0.0, 4.557, 3.116], [-2.077, 2.96, 3.116], [-8.308, 5.92, 5.193], [-6.231, 7.283, 5.193], [-4.154, 5.92, 5.193], [-2.077, 7.283, 5.193], [-12.462, 5.92, 5.193], [-10.385, 7.283, 5.193], [0.0, 5.92, 5.193], [-2.077, 1.363, 5.193], [-8.259, 4.526, 7.258], [-8.346, 10.465, 7.264], [-4.159, 4.566, 7.274], [-0.014, 4.534, 7.276], [-6.233, 8.92, 7.238], [-10.411, 8.863, 7.264], [-2.101, 2.95, 7.277], [-2.037, 8.839, 7.286], [-8.25, 5.938, 9.27], [-8.412, 11.855, 9.296], [-4.173, 5.973, 9.302], [0.052, 5.848, 9.366], [-10.394, 7.144, 9.271], [-6.221, 7.355, 9.354], [-2.033, 7.218, 9.386], [-2.137, 1.403, 9.42], [0.104, 4.27, 11.332], [-2.065, 8.954, 11.304], [-8.453, 10.443, 11.326], [-6.236, 9.082, 11.31], [-4.238, 4.707, 11.378], [-8.256, 4.657, 11.372], [-10.31, 8.584, 11.386], [-2.202, 2.993, 11.549], [-8.55, 11.085, 13.659], [0.641, 4.712, 13.686], [-4.731, 5.701, 13.702], [-7.916, 5.236, 13.745], [1.434, 7.379, 13.799], [-10.282, 7.428, 13.862], [-1.902, 8.441, 13.924], [-6.392, 8.678, 13.918], [-2.09, 4.534, 14.003], [2.157, 5.751, 15.711], [-5.925, 6.987, 15.732], [-6.519, 4.31, 15.759], [-1.388, 2.606, 15.761], [-0.137, 7.979, 15.761], [-8.102, 9.349, 15.749], [1.471, 3.043, 15.786], [-11.635, 6.21, 15.783], [-8.794, 6.615, 15.801], [-5.204, 9.861, 15.822], [-3.122, 7.428, 15.842], [-3.674, 4.778, 15.932], [-0.722, 5.318, 15.942], [-7.018, 8.218, 17.928], [-4.156, 8.657, 17.942], [-0.279, 1.405, 17.941], [-6.366, 10.954, 17.945], [-9.88, 7.788, 17.952], [-9.221, 10.518, 17.949], [1.02, 6.876, 17.969], [-5.432, 3.193, 17.981], [-2.514, 3.651, 17.99], [-1.912, 6.413, 17.997], [-7.645, 5.484, 17.983], [0.376, 4.152, 17.995], [-4.819, 5.917, 18.024], [2.118, 5.728, 20.146], [-1.399, 2.534, 20.163], [-0.135, 7.992, 20.162], [-0.77, 5.264, 20.172], [-3.662, 4.802, 20.177], [-6.551, 4.335, 20.16], [-5.266, 9.812, 20.152], [-3.029, 7.534, 20.172], [-5.9, 7.085, 20.161], [-8.764, 6.627, 20.148], [-11.631, 6.182, 20.145], [-8.123, 9.367, 20.142], [1.474, 2.988, 20.158], [0.986, 6.859, 22.353], [-2.538, 3.663, 22.359], [-5.419, 3.206, 22.36], [-1.9, 6.397, 22.356], [-4.782, 5.936, 22.36], [-7.652, 5.484, 22.355], [-6.367, 10.956, 22.347], [-4.143, 8.673, 22.354], [-7.011, 8.219, 22.351], [-9.878, 7.769, 22.348], [-0.288, 1.393, 22.348], [-9.236, 10.504, 22.345], [0.349, 4.126, 22.352], [-0.148, 7.988, 24.552], [-3.668, 4.793, 24.558], [-6.536, 4.346, 24.555], [-3.028, 7.534, 24.551], [-5.899, 7.069, 24.554], [-8.768, 6.625, 24.552], [-11.635, 6.176, 24.545], [-5.251, 9.819, 24.55], [-8.115, 9.361, 24.537], [1.472, 2.989, 24.543], [-1.417, 2.53, 24.552], [2.099, 5.724, 24.538], [-0.777, 5.258, 24.536]]}, "structure_relaxed_in_r2scan": {"lattice_angstrom": [[4.154, 5.92, 0.0], [-12.462, 5.92, 0.0], [0.584, 3.337, 42.55]], "species": ["W", "W", "W", "W", "W", "W", "W", "W", "W", "W", "W", "W", "W", "W", "W", "W", "W", "W", "W", "W", "W", "W", "W", "W", "W", "W", "As", "As", "As", "As", "As", "Ga", "Ga", "Ga", "Ga", "As", "In", "As", "As", "In", "As", "In", "In", "Ga", "Ga", "Ga", "Ga", "As", "As", "As", "As", "As", "In", "As", "In", "As", "In", "As", "In", "Ga", "As", "Ga", "As", "Ga", "As", "Ga", "As", "As", "In", "As", "In", "As", "In", "As", "In", "Ga", "As", "Ga", "As", "Ga", "As", "Ga", "As", "As", "In", "As", "In", "As", "In", "As", "In", "Ga", "As", "Ga", "As", "Ga", "As", "Ga", "As", "As", "As", "As", "As", "In", "In", "In", "In", "Ga", "Ga", "Ga", "Ga", "As", "As", "As", "As", "As", "In", "As", "In", "As", "As", "In", "In", "Ga", "Ga", "Ga", "Ga", "As", "As", "As", "As", "As", "W", "W", "W", "W", "W", "W", "W", "W", "W", "W", "W", "W", "W", "W", "W", "W", "W", "W", "W", "W", "W", "W", "W", "W", "W", "W", "W", "W", "W", "W", "W", "W", "W", "W", "W", "W", "W", "W", "W", "W", "W", "W", "W", "W", "W", "W", "W", "W", "W", "W", "W", "W", "W", "W", "W", "W", "W", "W", "W", "W", "W", "W", "W", "W", "W"], "cartesian_positions_angstrom": [[-4.742, 5.33, -15.846], [-2.498, 3.031, -15.862], [-7.56, 4.9, -15.842], [-0.204, 0.777, -15.851], [-9.803, 7.204, -15.852], [-9.165, 9.903, -15.844], [-6.293, 10.356, -15.837], [1.031, 6.249, -15.841], [0.377, 3.522, -15.842], [-4.068, 8.068, -15.819], [-1.835, 5.785, -15.819], [-1.206, 8.506, -15.79], [-6.927, 7.643, -15.8], [-3.558, 4.188, -13.731], [-8.744, 6.054, -13.73], [2.134, 5.08, -13.744], [-1.333, 1.903, -13.728], [-0.741, 4.638, -13.702], [-7.407, 11.522, -13.68], [-5.108, 9.306, -13.685], [-3.034, 6.836, -13.68], [1.556, 2.415, -13.683], [-6.457, 3.728, -13.608], [-5.854, 6.474, -13.606], [-8.02, 8.858, -13.574], [-0.113, 7.329, -13.548], [-2.699, 2.79, -11.831], [-6.184, 8.158, -11.751], [-9.283, 7.526, -11.719], [0.223, 1.45, -11.712], [-1.911, 7.908, -11.728], [-7.842, 4.843, -11.669], [-4.43, 5.466, -11.635], [0.777, 5.416, -11.597], [-8.875, 10.802, -11.553], [0.15, 4.561, -9.353], [-10.435, 8.58, -9.395], [-8.205, 4.506, -9.272], [-4.23, 4.746, -9.279], [-2.1, 3.224, -9.304], [-8.431, 10.299, -9.201], [-6.21, 8.97, -9.264], [-1.968, 8.841, -9.242], [0.085, 5.906, -7.271], [-8.379, 11.813, -7.269], [-8.28, 5.917, -7.253], [-4.175, 5.994, -7.198], [-2.065, 1.439, -7.342], [-10.418, 7.163, -7.232], [-2.019, 7.218, -7.23], [-6.242, 7.309, -7.255], [-8.308, 4.557, -5.193], [-6.231, 8.88, -5.193], [-4.154, 4.557, -5.193], [-6.231, 2.96, -5.193], [-8.308, 10.478, -5.193], [-10.385, 8.88, -5.193], [0.0, 4.557, -5.193], [-2.077, 2.96, -5.193], [-8.308, 5.92, -3.116], [-6.231, 7.283, -3.116], [-4.154, 5.92, -3.116], [-2.077, 7.283, -3.116], [-12.462, 5.92, -3.116], [-10.385, 7.283, -3.116], [0.0, 5.92, -3.116], [-2.077, 1.363, -3.116], [-8.308, 4.557, -1.038], [-6.231, 8.88, -1.038], [-4.154, 4.557, -1.038], [-6.231, 2.96, -1.038], [-8.308, 10.478, -1.038], [-10.385, 8.88, -1.038], [0.0, 4.557, -1.038], [-2.077, 2.96, -1.038], [-8.308, 5.92, 1.038], [-6.231, 7.283, 1.038], [-4.154, 5.92, 1.038], [-2.077, 7.283, 1.038], [-12.462, 5.92, 1.038], [-10.385, 7.283, 1.038], [0.0, 5.92, 1.038], [-2.077, 1.363, 1.038], [-8.308, 4.557, 3.116], [-6.231, 8.88, 3.116], [-4.154, 4.557, 3.116], [-2.077, 8.88, 3.116], [-8.308, 10.478, 3.116], [-10.385, 8.88, 3.116], [0.0, 4.557, 3.116], [-2.077, 2.96, 3.116], [-8.308, 5.92, 5.193], [-6.231, 7.283, 5.193], [-4.154, 5.92, 5.193], [-2.077, 7.283, 5.193], [-12.462, 5.92, 5.193], [-10.385, 7.283, 5.193], [0.0, 5.92, 5.193], [-2.077, 1.363, 5.193], [-8.252, 4.522, 7.24], [-8.35, 10.474, 7.252], [-4.154, 4.58, 7.272], [-0.011, 4.551, 7.277], [-6.236, 8.923, 7.248], [-10.416, 8.863, 7.277], [-2.098, 2.952, 7.296], [-2.026, 8.833, 7.303], [-8.247, 5.923, 9.263], [-8.42, 11.845, 9.309], [-4.184, 5.986, 9.312], [0.071, 5.848, 9.392], [-10.394, 7.122, 9.242], [-6.233, 7.361, 9.342], [-2.024, 7.215, 9.39], [-2.13, 1.418, 9.431], [0.138, 4.261, 11.33], [-2.046, 8.967, 11.311], [-8.462, 10.433, 11.328], [-6.232, 9.084, 11.318], [-4.253, 4.777, 11.416], [-8.255, 4.66, 11.366], [-10.295, 8.527, 11.39], [-2.207, 3.049, 11.56], [-8.593, 11.017, 13.694], [0.685, 4.626, 13.709], [-4.828, 5.713, 13.739], [-7.981, 5.252, 13.757], [1.409, 7.367, 13.792], [-10.318, 7.367, 13.835], [-1.907, 8.442, 13.911], [-6.422, 8.695, 13.896], [-2.083, 4.494, 13.969], [2.139, 5.765, 15.725], [-5.909, 7.04, 15.737], [-6.528, 4.288, 15.754], [-1.379, 2.576, 15.788], [-0.158, 7.977, 15.775], [-8.068, 9.368, 15.754], [1.47, 3.018, 15.766], [-11.639, 6.197, 15.798], [-8.822, 6.616, 15.799], [-5.212, 9.844, 15.826], [-3.098, 7.438, 15.839], [-3.653, 4.784, 15.894], [-0.738, 5.302, 15.906], [-7.013, 8.216, 17.927], [-4.149, 8.661, 17.954], [-0.277, 1.405, 17.951], [-6.357, 10.961, 17.954], [-9.873, 7.783, 17.946], [-9.224, 10.512, 17.942], [1.021, 6.868, 17.963], [-5.433, 3.19, 17.963], [-2.516, 3.654, 17.979], [-1.909, 6.402, 17.987], [-7.637, 5.488, 17.968], [0.377, 4.148, 17.977], [-4.814, 5.921, 17.996], [2.12, 5.724, 20.14], [-1.393, 2.534, 20.15], [-0.129, 7.996, 20.149], [-0.767, 5.266, 20.157], [-3.661, 4.798, 20.163], [-6.539, 4.34, 20.152], [-5.256, 9.815, 20.14], [-3.025, 7.535, 20.156], [-5.891, 7.086, 20.153], [-8.752, 6.633, 20.142], [-11.621, 6.184, 20.135], [-8.116, 9.368, 20.133], [1.48, 2.992, 20.149], [0.994, 6.863, 22.334], [-2.531, 3.669, 22.342], [-5.414, 3.205, 22.344], [-1.892, 6.397, 22.334], [-4.773, 5.941, 22.344], [-7.645, 5.486, 22.338], [-6.358, 10.961, 22.336], [-4.133, 8.676, 22.346], [-7.0, 8.226, 22.345], [-9.863, 7.778, 22.337], [-0.28, 1.397, 22.338], [-9.228, 10.508, 22.326], [0.357, 4.126, 22.334], [-0.143, 7.988, 24.528], [-3.66, 4.802, 24.531], [-6.528, 4.35, 24.536], [-3.02, 7.537, 24.532], [-5.89, 7.076, 24.536], [-8.751, 6.639, 24.539], [-11.619, 6.18, 24.526], [-5.24, 9.824, 24.536], [-8.105, 9.369, 24.527], [1.483, 2.995, 24.522], [-1.405, 2.533, 24.531], [2.111, 5.728, 24.517], [-0.773, 5.258, 24.511]]}}, {"contact_face": "(110)", "contact_strains_percent": [4.7, -5.5], "area_angstrom2": 98.4, "formula": "As49Ga23In21W84", "electron_barrier_eV": -0.27, "hole_barrier_eV": 0.79, "interface_energy_J_per_m2": 1.82, "rough_electron_barriers_at_the_semiconductors_upper_and_lower_faces_from_the_field_in_its_middle_eV": [-0.13, -0.41], "depth_of_the_deepest_atom_whose_bonding_differs_from_the_bulks_angstrom": 4.2, "k_mesh": [4, 4, 1], "largest_force_eV_per_angstrom": 0.058, "relaxation_settled": true, "thickest_mixed_layer_angstrom": 0.0, "contact_atoms": 84, "contact_atoms_over_3.6_angstrom_from_the_semiconductors": 56, "structure_from_the_learned_potential": {"lattice_angstrom": [[8.308, 5.92, 0.0], [-8.308, 5.92, 0.0], [1.005, -1.304, 36.904]], "species": ["W", "W", "W", "W", "W", "W", "W", "W", "W", "W", "W", "W", "W", "W", "W", "W", "W", "W", "W", "W", "W", "W", "W", "W", "W", "W", "W", "W", "As", "As", "As", "As", "As", "As", "Ga", "Ga", "Ga", "Ga", "In", "In", "As", "As", "As", "As", "In", "In", "Ga", "Ga", "Ga", "Ga", "As", "As", "As", "As", "As", "In", "As", "In", "As", "In", "As", "In", "Ga", "As", "Ga", "As", "Ga", "As", "Ga", "As", "As", "In", "As", "In", "As", "In", "As", "In", "Ga", "As", "Ga", "As", "Ga", "As", "Ga", "As", "As", "In", "As", "In", "As", "In", "As", "In", "Ga", "As", "Ga", "As", "Ga", "As", "Ga", "As", "As", "As", "As", "As", "In", "In", "In", "In", "In", "Ga", "Ga", "Ga", "As", "As", "As", "As", "As", "As", "As", "W", "W", "W", "W", "W", "W", "W", "W", "W", "W", "W", "W", "W", "W", "W", "W", "W", "W", "W", "W", "W", "W", "W", "W", "W", "W", "W", "W", "W", "W", "W", "W", "W", "W", "W", "W", "W", "W", "W", "W", "W", "W", "W", "W", "W", "W", "W", "W", "W", "W", "W", "W", "W", "W", "W", "W"], "cartesian_positions_angstrom": [[0.856, 11.088, -16.037], [-0.327, 1.782, -16.028], [6.173, 5.591, -16.021], [-1.53, 4.31, -16.017], [-0.948, 8.961, -16.016], [0.271, 6.423, -16.01], [4.973, 8.111, -16.011], [-2.719, 6.856, -15.994], [1.452, 3.882, -15.992], [4.403, 3.464, -15.974], [3.215, 6.026, -15.968], [2.012, 8.541, -15.97], [-4.484, 4.747, -15.959], [-5.672, 7.277, -15.959], [-0.623, 11.276, -13.846], [-1.202, 6.617, -13.82], [-1.835, 2.014, -13.823], [-3.003, 4.514, -13.786], [-0.054, 4.134, -13.784], [-6.004, 4.95, -13.756], [-2.4, 9.117, -13.768], [0.538, 8.773, -13.759], [2.938, 3.724, -13.741], [4.744, 5.79, -13.717], [1.125, 1.558, -13.688], [1.745, 6.16, -13.67], [3.486, 8.398, -13.665], [-4.181, 7.059, -13.594], [6.308, 4.836, -11.831], [-0.368, 2.56, -11.824], [4.986, 7.631, -11.771], [2.663, 2.216, -11.733], [-2.36, 7.365, -11.704], [1.772, 7.892, -11.71], [-4.645, 5.047, -11.596], [0.809, 11.127, -11.611], [-0.038, 5.616, -11.543], [3.367, 5.318, -11.497], [-2.032, 2.82, -9.528], [-2.102, 8.931, -9.483], [-4.107, 4.472, -9.305], [0.096, 10.423, -9.281], [-0.054, 4.618, -9.261], [4.076, 4.569, -9.214], [2.026, 2.998, -9.24], [2.122, 8.814, -9.191], [-4.133, 5.935, -7.262], [0.004, 11.814, -7.25], [-0.051, 5.947, -7.221], [4.179, 5.939, -7.209], [6.258, 7.282, -7.335], [-2.092, 7.339, -7.342], [-6.244, 7.235, -7.273], [2.076, 7.205, -7.203], [-4.154, 4.557, -5.193], [2.077, 8.88, -5.193], [0.0, 10.478, -5.193], [-2.077, 8.88, -5.193], [0.0, 4.557, -5.193], [-2.077, 2.96, -5.193], [4.154, 4.557, -5.193], [2.077, 2.96, -5.193], [-4.154, 5.92, -3.116], [2.077, 7.283, -3.116], [-8.308, 5.92, -3.116], [-2.077, 7.283, -3.116], [0.0, 5.92, -3.116], [6.231, 7.283, -3.116], [4.154, 5.92, -3.116], [-6.231, 7.283, -3.116], [-4.154, 4.557, -1.038], [2.077, 8.88, -1.038], [0.0, 10.478, -1.038], [-2.077, 8.88, -1.038], [0.0, 4.557, -1.038], [-2.077, 2.96, -1.038], [4.154, 4.557, -1.038], [2.077, 2.96, -1.038], [-4.154, 5.92, 1.038], [2.077, 7.283, 1.038], [-8.308, 5.92, 1.038], [-2.077, 7.283, 1.038], [0.0, 5.92, 1.038], [6.231, 7.283, 1.038], [4.154, 5.92, 1.038], [-6.231, 7.283, 1.038], [-4.154, 4.557, 3.116], [2.077, 8.88, 3.116], [0.0, 10.478, 3.116], [-2.077, 8.88, 3.116], [0.0, 4.557, 3.116], [-2.077, 2.96, 3.116], [4.154, 4.557, 3.116], [2.077, 2.96, 3.116], [-4.154, 5.92, 5.193], [2.077, 7.283, 5.193], [-8.308, 5.92, 5.193], [-2.077, 7.283, 5.193], [0.0, 5.92, 5.193], [6.231, 7.283, 5.193], [4.154, 5.92, 5.193], [-6.231, 7.283, 5.193], [0.117, 4.526, 7.127], [4.166, 4.639, 7.266], [-0.002, 10.485, 7.217], [-4.22, 4.479, 7.209], [-2.059, 3.024, 7.24], [2.005, 8.855, 7.22], [-2.127, 8.91, 7.228], [2.215, 2.872, 7.379], [0.076, 5.893, 9.389], [0.136, 11.268, 9.549], [-4.384, 4.948, 9.602], [-1.657, 8.171, 9.734], [0.762, 1.955, 9.794], [4.7, 7.598, 9.82], [-4.292, 7.518, 9.863], [1.691, 8.281, 9.843], [-1.853, 3.877, 9.896], [5.818, 5.11, 9.92], [2.652, 4.849, 10.042], [2.448, 2.617, 11.733], [3.008, 7.159, 11.743], [0.066, 7.645, 11.814], [1.87, 9.83, 11.822], [-3.483, 3.445, 11.829], [-1.706, 5.597, 11.866], [-0.505, 2.987, 11.847], [-1.073, 10.179, 11.902], [6.021, 6.81, 11.931], [-7.607, 6.351, 11.941], [4.276, 4.681, 11.948], [-4.682, 5.955, 11.97], [-2.928, 8.091, 12.013], [1.189, 5.103, 12.049], [4.522, 7.032, 14.103], [1.559, 7.464, 14.107], [3.329, 9.54, 14.112], [-2.019, 3.217, 14.125], [-3.194, 5.75, 14.144], [0.389, 9.969, 14.135], [0.965, 2.789, 14.149], [2.736, 4.914, 14.158], [7.508, 6.606, 14.153], [-6.154, 6.194, 14.162], [-0.267, 5.337, 14.168], [-4.398, 8.303, 14.168], [5.733, 4.489, 14.169], [-1.398, 7.88, 14.17], [5.999, 6.82, 16.39], [4.225, 4.709, 16.408], [2.442, 2.591, 16.403], [-7.644, 6.391, 16.402], [3.036, 7.237, 16.387], [1.257, 5.128, 16.404], [-0.527, 3.011, 16.394], [1.858, 9.774, 16.387], [0.076, 7.659, 16.394], [-1.716, 5.546, 16.401], [-3.494, 3.43, 16.383], [-1.112, 10.202, 16.397], [-2.899, 8.086, 16.405], [-4.675, 5.967, 16.406], [4.518, 7.036, 18.655], [2.743, 4.914, 18.664], [0.961, 2.8, 18.655], [7.485, 6.608, 18.651], [1.559, 7.45, 18.652], [-0.23, 5.335, 18.657], [-2.014, 3.223, 18.655], [0.369, 9.986, 18.643], [-1.414, 7.875, 18.661], [-3.197, 5.759, 18.667], [3.338, 9.562, 18.654], [5.701, 4.49, 18.657], [-4.379, 8.298, 18.668], [-6.154, 6.184, 18.662]]}, "structure_relaxed_in_r2scan": {"lattice_angstrom": [[8.308, 5.92, 0.0], [-8.308, 5.92, 0.0], [0.958, -1.222, 36.915]], "species": ["W", "W", "W", "W", "W", "W", "W", "W", "W", "W", "W", "W", "W", "W", "W", "W", "W", "W", "W", "W", "W", "W", "W", "W", "W", "W", "W", "W", "As", "As", "As", "As", "As", "As", "Ga", "Ga", "Ga", "Ga", "In", "In", "As", "As", "As", "As", "In", "In", "Ga", "Ga", "Ga", "Ga", "As", "As", "As", "As", "As", "In", "As", "In", "As", "In", "As", "In", "Ga", "As", "Ga", "As", "Ga", "As", "Ga", "As", "As", "In", "As", "In", "As", "In", "As", "In", "Ga", "As", "Ga", "As", "Ga", "As", "Ga", "As", "As", "In", "As", "In", "As", "In", "As", "In", "Ga", "As", "Ga", "As", "Ga", "As", "Ga", "As", "As", "As", "As", "As", "In", "In", "In", "In", "In", "Ga", "Ga", "Ga", "As", "As", "As", "As", "As", "As", "As", "W", "W", "W", "W", "W", "W", "W", "W", "W", "W", "W", "W", "W", "W", "W", "W", "W", "W", "W", "W", "W", "W", "W", "W", "W", "W", "W", "W", "W", "W", "W", "W", "W", "W", "W", "W", "W", "W", "W", "W", "W", "W", "W", "W", "W", "W", "W", "W", "W", "W", "W", "W", "W", "W", "W", "W"], "cartesian_positions_angstrom": [[0.879, 10.994, -16.021], [-0.291, 1.688, -16.027], [6.205, 5.496, -16.005], [-1.504, 4.22, -15.996], [-0.917, 8.882, -16.018], [0.291, 6.328, -15.995], [5.014, 8.035, -16.016], [-2.686, 6.754, -15.984], [1.477, 3.788, -15.989], [4.436, 3.387, -15.974], [3.244, 5.937, -15.965], [2.047, 8.47, -15.98], [-4.452, 4.655, -15.949], [-5.634, 7.18, -15.956], [-0.603, 11.167, -13.825], [-1.202, 6.526, -13.818], [-1.801, 1.931, -13.86], [-2.99, 4.404, -13.752], [-0.025, 4.034, -13.777], [-5.966, 4.864, -13.75], [-2.376, 9.038, -13.788], [0.583, 8.66, -13.792], [2.962, 3.647, -13.757], [4.776, 5.714, -13.711], [1.16, 1.486, -13.737], [1.77, 6.07, -13.721], [3.519, 8.277, -13.734], [-4.161, 7.001, -13.637], [6.296, 4.771, -11.813], [-0.338, 2.318, -11.814], [5.031, 7.755, -11.79], [2.68, 2.108, -11.731], [-2.34, 7.273, -11.7], [1.799, 7.809, -11.715], [-4.68, 5.244, -11.548], [0.823, 10.972, -11.627], [0.027, 5.515, -11.604], [3.358, 5.19, -11.548], [-2.041, 2.898, -9.464], [-2.124, 8.967, -9.52], [-4.112, 4.529, -9.277], [0.129, 10.396, -9.287], [-0.052, 4.656, -9.296], [4.02, 4.568, -9.234], [1.98, 2.973, -9.231], [2.174, 8.794, -9.204], [-4.126, 5.951, -7.249], [0.007, 11.803, -7.266], [-0.063, 5.966, -7.225], [4.169, 5.937, -7.22], [6.256, 7.277, -7.326], [-2.097, 7.367, -7.349], [-6.25, 7.233, -7.253], [2.077, 7.209, -7.193], [-4.154, 4.557, -5.193], [2.077, 8.88, -5.193], [0.0, 10.478, -5.193], [-2.077, 8.88, -5.193], [0.0, 4.557, -5.193], [-2.077, 2.96, -5.193], [4.154, 4.557, -5.193], [2.077, 2.96, -5.193], [-4.154, 5.92, -3.116], [2.077, 7.283, -3.116], [-8.308, 5.92, -3.116], [-2.077, 7.283, -3.116], [0.0, 5.92, -3.116], [6.231, 7.283, -3.116], [4.154, 5.92, -3.116], [-6.231, 7.283, -3.116], [-4.154, 4.557, -1.038], [2.077, 8.88, -1.038], [0.0, 10.478, -1.038], [-2.077, 8.88, -1.038], [0.0, 4.557, -1.038], [-2.077, 2.96, -1.038], [4.154, 4.557, -1.038], [2.077, 2.96, -1.038], [-4.154, 5.92, 1.038], [2.077, 7.283, 1.038], [-8.308, 5.92, 1.038], [-2.077, 7.283, 1.038], [0.0, 5.92, 1.038], [6.231, 7.283, 1.038], [4.154, 5.92, 1.038], [-6.231, 7.283, 1.038], [-4.154, 4.557, 3.116], [2.077, 8.88, 3.116], [0.0, 10.478, 3.116], [-2.077, 8.88, 3.116], [0.0, 4.557, 3.116], [-2.077, 2.96, 3.116], [4.154, 4.557, 3.116], [2.077, 2.96, 3.116], [-4.154, 5.92, 5.193], [2.077, 7.283, 5.193], [-8.308, 5.92, 5.193], [-2.077, 7.283, 5.193], [0.0, 5.92, 5.193], [6.231, 7.283, 5.193], [4.154, 5.92, 5.193], [-6.231, 7.283, 5.193], [0.064, 4.572, 7.16], [4.213, 4.622, 7.229], [-0.008, 10.518, 7.264], [-4.238, 4.526, 7.263], [-2.089, 3.056, 7.227], [1.998, 8.88, 7.196], [-2.082, 8.86, 7.287], [2.188, 2.992, 7.294], [-0.041, 5.877, 9.462], [0.285, 11.087, 9.671], [-4.617, 4.852, 9.687], [-1.657, 8.191, 9.792], [0.778, 1.957, 9.864], [4.646, 7.59, 9.853], [-4.339, 7.501, 9.915], [1.678, 8.245, 9.85], [-1.874, 3.781, 9.935], [5.772, 5.114, 9.922], [2.59, 4.753, 10.015], [2.428, 2.567, 11.832], [3.003, 7.203, 11.837], [0.061, 7.658, 11.875], [1.846, 9.823, 11.872], [-3.487, 3.437, 11.927], [-1.712, 5.566, 11.908], [-0.502, 2.96, 11.92], [-1.143, 10.194, 11.922], [5.984, 6.804, 12.002], [-7.659, 6.345, 11.973], [4.226, 4.68, 11.948], [-4.697, 5.93, 12.004], [-2.953, 8.073, 12.044], [1.203, 5.113, 12.055], [4.497, 7.009, 14.153], [1.531, 7.435, 14.144], [3.302, 9.528, 14.148], [-2.032, 3.22, 14.167], [-3.212, 5.744, 14.168], [0.358, 9.972, 14.14], [0.946, 2.79, 14.178], [2.72, 4.905, 14.187], [7.483, 6.597, 14.184], [-6.172, 6.185, 14.18], [-0.275, 5.321, 14.18], [-4.413, 8.302, 14.194], [5.7, 4.489, 14.184], [-1.423, 7.87, 14.183], [5.985, 6.814, 16.422], [4.206, 4.702, 16.428], [2.427, 2.586, 16.431], [-7.657, 6.384, 16.428], [3.017, 7.226, 16.411], [1.238, 5.121, 16.427], [-0.545, 3.001, 16.426], [1.831, 9.768, 16.407], [0.058, 7.651, 16.415], [-1.73, 5.54, 16.429], [-3.516, 3.424, 16.414], [-1.132, 10.191, 16.42], [-2.913, 8.077, 16.429], [-4.689, 5.96, 16.424], [4.496, 7.035, 18.671], [2.726, 4.909, 18.68], [0.947, 2.792, 18.669], [7.467, 6.596, 18.664], [1.533, 7.444, 18.664], [-0.245, 5.327, 18.674], [-2.024, 3.216, 18.671], [0.348, 9.985, 18.657], [-1.432, 7.868, 18.672], [-3.215, 5.747, 18.688], [3.318, 9.556, 18.67], [5.688, 4.487, 18.67], [-4.394, 8.293, 18.679], [-6.174, 6.169, 18.672]]}}], "notes_on_the_results": {"notes": ["in cell 3 the two interfaces together are rich in the semiconductor's anions, as the search could choose among a face's endings and add atoms; a real contact with fewer to draw on could have another barrier", "at electron barriers under 0.17 eV the Fermi level is inside r²SCAN's own conduction band, whose electrons may hold the barrier up", "the search could add or remove atoms at the chemical potentials given, as if from a reservoir, and the interface energy includes what that gained; had the two crystals been their only source, with pure elements left over or the alloy's proportions shifted, the same cells would give 2.01 J/m², or less if those elements reacted in turn", "the calculated gap is 0.2 to 0.4 eV narrower than the measured one"]}, "run_times": ["structure search with the learned potential PET-MAD, 5 runs (96 to 197 atoms): 385 to 998 s each on 16 vCPUs (AMD EPYC, Intel Xeon).", "r²SCAN relaxation in our DFT code, 2 runs (188 to 197 atoms): 501 to 545 s each on 60 vCPUs (AMD EPYC).", "r²SCAN single point in our DFT code (188 atoms): 719 s on 60 vCPUs (Intel Xeon).", "r²SCAN single point in our DFT code, 2 runs (177 to 197 atoms): 297 to 421 s each on 60 vCPUs (AMD EPYC, Intel Xeon).", "r²SCAN relaxation in our DFT code (177 atoms): 808 s on 16 vCPUs (AMD EPYC)."]}